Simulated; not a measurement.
{"formula": "Sr6Ag5Sn", "space_group": "Cmmm", "property": "Mössbauer parameters", "of": {"nucleus": "119Sn"}, "method": {"name": "r²SCAN", "program": "dft", "known_error": "In our tests its isomer shifts missed 27 measured ones by 0.12 mm/s on average, and its splittings were typically a quarter off, and too large for tin(II)."}, "notes": ["The parameters are for atoms at rest. Velocities are for the γ ray of 23.87 keV. The splitting has the sign of eQVzz, for the excited level's tabulated quadrupole moment Q of −132 mb (Stone, IAEA, INDC(NDS)-0833, 2021).", "The isomer shift is against CaSnO₃ or SnO₂, from the density at the nucleus by a straight line that is fitted to the measured shifts of 27 sites. How well it ranks similar crystals hasn't been tested.", "Spin–orbit coupling is left out, which can move the gradients at and beside Sn. In our tests it moved some heavy elements' by next to nothing, and Bi's in Bi₂Se₃ by over half."], "values": {"sites": {"Sn": {"isomer_shift_mm_per_s": 1.99, "quadrupole_splitting_mm_per_s": 0.56, "Vzz_1e21_V_per_m2": -6.38, "asymmetry": 0.59, "Vzz_axis": "along c"}}}, "structure": {"cell": {"a": 5.513, "b": 16.54, "c": 7.979}, "sites": [["Sr", "4k", 0, 0, 0.2465], ["Sr", "8n", 0, 0.3333, 0.2502], ["Ag", "2b", 0.5, 0, 0], ["Ag", "4i", 0, 0.1659, 0], ["Ag", "4j", 0, 0.1653, 0.5], ["Sn", "2c", 0.5, 0, 0.5]], "relaxed_in": "r²SCAN", "starting_structure": "a calculated one from the Alexandria database"}, "ground_state": {"method": "r²SCAN", "program": "dft", "energy_above_hull_meV_per_atom": 74, "magnetic_order": "none"}, "notes_on_the_results": {"notes": ["By Löwdin's projections, Sn's valence shell holds 1.34 s and 3.23 p electrons, of which the p orbital along the axis of Vzz holds 1.12 electrons, and the two across it 1.06 each on average. These counts move charge from anions to cations, so they compare only between sites with like neighbours, and to about 0.03 electron. In our tests an imbalance of under 0.2 electron followed the gradient poorly. In a few test crystals an s electron was worth about +3.6 mm/s of shift, and a p electron −0.4."]}, "run_times": {"this_property": ["r²SCAN single point with electric field gradients, 2 runs (12 atoms): 17 s (540 k-points) and 18 s (300 k-points) on 16 vCPUs.", "r²SCAN single point (12 atoms, 300 k-points): 19 s on 16 vCPUs (Intel Xeon).", "Together these used 14 vCPU-minutes."]}}